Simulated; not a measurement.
{"formula": "LaAgZnGa2", "space_group": "I-4m2", "property": "Bader charges", "method": {"name": "r²SCAN, with Bader's analysis of the density", "program": "our DFT code", "known_error": "In our tests on over 100 crystals, our DFT code's and VASP's mean charges of an element differed by 0.01 e in the median, and by about 0.3 e at most, in perchlorates, where our DFT code's match a calculation with all the electrons."}, "notes": ["A Bader charge is not an oxidation state: in a salt it's usually smaller, and in an alloy it also counts how the atoms share the space.", "Our own script averages the atoms' charges, and gives any maximum of the density on a bond between two like atoms of a non-metal or metalloid to those atoms.", "Electrons between the atoms, as in an electride, count as an atom's unless the density has a maximum there."], "values": {"mean_charges_e": {"La": 1.51, "Ag": -0.59, "Zn": -0.13, "Ga": -0.39}, "mean_basin_volumes_Å3": {"La": 23.1, "Ag": 21.6, "Zn": 17.4, "Ga": 19.7}}, "structure": {"cell": {"a": 4.373, "c": 10.624}, "sites": [["La", "2a", 0, 0, 0], ["Ag", "2c", 0, 0.5, 0.25], ["Zn", "2d", 0, 0.5, 0.75], ["Ga", "4e", 0, 0, 0.3832]], "relaxed_in": "r²SCAN", "starting_structure": "a calculated one from the Alexandria database"}, "ground_state": {"method": "r²SCAN", "program": "our DFT code", "energy_above_hull_meV_per_atom": 16, "magnetic_order": "none"}, "run_times": {"this_property": ["Our DFT code, r²SCAN single point with Bader charges (5 atoms, 864 k-points): 20 s on 4 vCPUs (AMD EPYC)."]}}